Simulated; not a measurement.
{"formula": "C11H11BrN2O2", "space_group": "P2_1", "property": "spin–orbit splittings at the band edges", "method": {"name": "r²SCAN with spin–orbit coupling", "program": "dft", "known_error": "In our tests on 11 semiconductors with no atom heavier than tellurium, r²SCAN's split-off energies were typically 5% under the measured ones (in Carrier and Wei, arXiv:cond-mat/0403409), while its gaps are usually too narrow, and its spin splittings have had only one test against measurement (Sakano et al., arXiv:1205.3005)."}, "notes": ["The bands, and so the gap, were made self-consistent with spin–orbit coupling, with no atom moved.", "Coordinates of k are in the reciprocal axes of the conventional cell.", "The remaining notes are on the crystal's structure and ground state.", "In a crystal of molecules, the gap in r²SCAN+rVV10 was typically 35 to 45% narrower than by G₀W₀ in our tests."], "caution": "The crystal's structure or ground state is in some doubt; see the notes after the results.", "structure": {"cell": {"a": 4.878, "b": 11.568, "c": 9.77, "beta": 95.79}, "sites": [["C", "2a", 0.0044, 0.0122, 0.1786], ["C", "2a", 0.102, 0.2007, 0.098], ["C", "2a", 0.1665, 0.1112, 0.1902], ["C", "2a", 0.118, 0.691, 1.0035], ["C", "2a", 0.2137, 0.5, 0.9228], ["C", "2a", 0.2387, 0.5312, 0.3491], ["C", "2a", 0.3092, 0.4068, 0.4038], ["C", "2a", 0.275, 0.5906, 0.0155], ["C", "2a", 0.3563, 0.6219, 0.4511], ["C", "2a", 0.5042, 0.403, 0.2919], ["C", "2a", 0.4958, 0.0769, 0.8699], ["H", "2a", -0.0281, 0.6523, 0.5104], ["H", "2a", 0.0224, 0.5463, 0.313], ["H", "2a", 0.138, 0.3466, 0.3866], ["H", "2a", 0.2249, 0.2787, 0.1061], ["H", "2a", 0.1676, 0.7619, 0.074], ["H", "2a", 0.3381, 0.4221, 0.9289], ["H", "2a", 0.2444, 0.724, 0.6071], ["H", "2a", 0.3358, 0.1188, 0.2703], ["H", "2a", 0.3191, 0.0326, 0.9066], ["H", "2a", 0.4056, 0.4004, 0.5089], ["H", "2a", 0.4265, 0.1612, 0.829], ["O", "2a", 0.394, 0.1425, 0.5363], ["O", "2a", 0.3247, 0.8355, 0.7445], ["N", "2a", 0.1767, 0.6702, 0.5276], ["N", "2a", 0.4182, 0.5072, 0.2411], ["Br", "2a", 0.0798, 0.8904, 0.3085]], "relaxed_in": "r²SCAN+rVV10", "starting_structure": "a measured one from the Crystallography Open Database"}, "values": {"r²SCAN_gap_without_the_coupling_eV": 4.21, "r²SCAN_gap_with_the_coupling_eV": 4.2, "valence_top_at": "near k = (0.04, 0, −0.04)", "conduction_bottom_at": "zone-boundary point k = (0, 0, 0.5)", "valence_spin_splitting_meV": 4, "valence_spin_splitting_coefficient_α_eV_Å": "under 0.05", "conduction_spin_splitting_meV": 0, "conduction_spin_splitting_coefficient_α_eV_Å": "under 0.05"}, "ground_state": {"method": "r²SCAN+rVV10", "program": "dft", "energy_above_hull_meV_per_atom": 245, "magnetic_order": "none"}, "notes_on_the_results": {"notes": ["Without the coupling, neither edge is a threefold level that lies clear of the other bands, so no split-off energy is given.", "Spins at the valence edge: the band's two branches lie 4.4 meV apart. The edge lies 0.058 Å⁻¹ from Γ, where time reversal makes them meet, and under 1 meV higher than the band there. Near Γ they have no splitting that is linear in k, or one with a coefficient under 0.05 eV Å. The fit gives about 0.038, which is too small to be resolved here.", "Spins at the conduction edge: the band's two branches lie within 1 meV of each other. Near the zone-boundary point k = (0, 0, 0.5) they have no splitting that is linear in k, or one with a coefficient under 0.05 eV Å. The fit gives about 0.005, which is too small to be resolved here.", "The remaining notes are on the crystal's structure and ground state.", "The crystal's relaxation moved far from the starting structure.", "Its volume ends 5% smaller and its cell's b ends 9% shorter than in the measured structure from which it began. The calculation leaves out thermal and zero-point expansion."]}, "run_times": {"this_property": ["r²SCAN single point, 2 runs (54 atoms): 11 s (20 k-points) and 15 s (72 k-points) on 16 vCPUs (AMD EPYC).", "r²SCAN single point with band energies, 2 runs (54 atoms, 20 k-points): 11 s (bands at 10 k-points) and 32 s (bands at 72 k-points) on 16 vCPUs (AMD EPYC).", "r²SCAN+SOC single point with band energies (54 atoms, 20 k-points, with a search for the band edges over many further k-points): 2.0 min on 16 vCPUs (AMD EPYC).", "Together these used 51 vCPU-minutes."]}}